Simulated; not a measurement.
{"formula": "AgReO4", "space_group": "I4_1/a", "property": "lattice thermal conductivity", "of": {"temperature_K": 600}, "method": {"name": "the phonons' Boltzmann equation with three-phonon, four-phonon and isotope scattering, and wave-like tunnelling between branches, on forces from r²SCAN", "program": "The DFT code, phono3py 4.13 and FourPhonon 1.3, with our own scripts for the force constants", "known_error": "In our tests near 300 K, some in PBEsol, crystals that were too anharmonic for this method or had imaginary modes came out at 0.3 to 4 times the measured value."}, "notes": ["Wavevectors q are in the reciprocal axes of the conventional cell.", "The values leave out spin–orbit coupling.", "The remaining notes are on the crystal's structure and ground state.", "r²SCAN puts Cu's and Ag's filled d levels too high, so such a compound's gap is typically 0.8 to 1.5 eV too narrow, and can close."], "caution": "Some of these results are doubtful; see the notes after them.", "values": {"conductivity_W_per_m_K": null}, "structure": {"origin_choice": 2, "cell": {"a": 5.366, "c": 11.583}, "sites": [["Ag", "4a", 0, 0.25, 0.125], ["Re", "4b", 0, 0.25, 0.625], ["O", "16f", 0.1361, 0.02, 0.7097]], "relaxed_in": "r²SCAN", "starting_structure": "a measured one from the Crystallography Open Database"}, "ground_state": {"method": "r²SCAN", "program": "dft", "energy_above_hull_meV_per_atom": 0, "magnetic_order": "none"}, "notes_on_the_results": {"notes": ["The conductivity isn't settled, since at 600 K the calculated widths of its phonons are on average 14.7% of their frequencies, and we trust this perturbation theory only up to 8%. Without four-phonon scattering, whose calculated rates are unsure once they are so high, the mean width would be 8.6%. The fitted force constants give no imaginary phonon.", "The solution itself came to 0.66 W/(m K), as a mean over directions. That and the figures below may be far off, and count as no values. In our tests, crystals that were too anharmonic mostly came out at 0.4 to 0.9 times their measured conductivities, but CuI at 4 times. The force constants were fitted to the forces in 118 randomly displaced supercells, with Born charges found by perturbation theory with r²SCAN.", "By direction, the solution came to 0.64 W/(m K) in the plane of a and b, and 0.70 along c.", "The heat capacity is 2.72 MJ/(m³ K). In displacements as large as classical thermal motion's, the cubic forces are 21% of the harmonic ones. The strongest bonds set that figure, which says little of a loosely held atom. Over all the modes, most of which carry little heat, the phonons' widths are on average 14.7% of their frequencies, and would be 8.6% without four-phonon scattering. Four-phonon collisions make 38% of the scattering of those that carry the heat.", "Half of the heat is carried by phonons below 51 cm⁻¹, and nine tenths below 362, in a spectrum that reaches 954 and whose widest gap runs from 385 to 854. Half is carried by free paths of over 0.66 nm, in modes that hold 4.5% of the heat capacity. Half is carried by phonons that are faster than 1.3 km/s, and half by those that live longer than 0.63 ps. These medians follow whichever modes still carry the heat, so more scattering can raise them.", "By frequency, in steps of 100 cm⁻¹ from zero, the shares of the heat are 65, 11, 4, 13, 0, 0, 0, 0 and 5%, with 2% above 900. By branch, counted from the lowest at each wavevector, the first 6 carry 13, 18, 22, 3, 2 and 1%, and the other 30 together 41%.", "These are the 8 modes with the largest shares of the heat on this mesh of 810 wavevectors, each with its number of equivalent wavevectors, its frequency, speed and lifetime, and their joint share: branch 3 at q = (1/9, 0, 0), ×4, 21 cm⁻¹, 3.0 km/s, 5.5 ps, 4.5%; branch 3 at q = (1/9, 0, 1/5), ×8, 27 cm⁻¹, 2.9 km/s, 2.5 ps, 3.1%; branch 3 at q = (0, 0, 1/5), ×2, 17 cm⁻¹, 3.0 km/s, 8.5 ps, 2.8%; branch 1 at q = (1/9, 0, 1/5), ×8, 12 cm⁻¹, 1.4 km/s, 4.7 ps, 1.4%; branch 3 at q = (1/9, 1/9, 1/5), ×8, 33 cm⁻¹, 2.8 km/s, 1.2 ps, 1.3%; branch 3 at q = (1/9, 0, 2/5), ×8, 39 cm⁻¹, 2.7 km/s, 1.4 ps, 1.1%; branch 3 at q = (1/9, 1/9, 0), ×4, 28 cm⁻¹, 2.8 km/s, 1.8 ps, 1.1%; branch 2 at q = (1/9, 0, 0), ×4, 9 cm⁻¹, 1.3 km/s, 5.1 ps, 0.9%. The modes nearest Γ also stand for the longer waves that the mesh misses, so their shares, and those of the lowest frequencies, depend on the mesh. The four-phonon rates are sampled at random, so the lifetime and share of a mode that is scattered mostly that way can be far off.", "It would be 32% higher without four-phonon scattering, the same with one isotope of each element, and the same by relaxation times. Tunnelling between modes gives 61% of it, or 0.41 W/(m K), which is left out of the shares of the heat above. Our own correction for the longest sound waves, which phono3py's mesh samples poorly, gives 3% of the conductivity. In grains of 100 nm, whose walls scatter every phonon, it is 0.65 W/(m K), or 98% as much. That includes 0.41 W/(m K) of tunnelling, which was calculated again with the walls' scattering added to the modes' widths. Of the heat in those grains, tunnelling aside, half is carried below 54 cm⁻¹ and nine tenths below 365, and the lowest three branches carry 51%. With tunnelling, the conductivity within such a grain is 0.64 W/(m K) along a, 0.64 along b and 0.69 along c. Tunnelling isn't calculated again for the mean values without four-phonon scattering and with one isotope of each element, but is held at 0.41 W/(m K).", "By the fitted force constants, the lowest optical mode at Γ is 64 cm⁻¹, moving the atoms mostly along c, with 48% of its kinetic energy on Ag and 43% on Re; and the lowest mode of the waves that double the cell, at the zone-boundary point q = (0, 0, 1), is 26 cm⁻¹, moving the atoms mostly perpendicular to c, with 55% of its kinetic energy on Re, 31% on O and 14% on Ag. Under 40 cm⁻¹ the fit can be off by tens of cm⁻¹, and can hide a weak instability. A mode can be low because its atoms are heavy, so these shares needn't show which atom is held most loosely.", "At 600 K its phonons are strongly damped. Heat then also shifts their frequencies, which is left out, and can change the value by a third or more.", "A separate calculation of its harmonic spectrum, by frozen waves, found no imaginary mode at its own wavevectors."]}, "run_times": {"this_property": ["Drawing of randomly displaced supercells: 2 s on 4 vCPUs (Intel Xeon).", "r²SCAN single point, 102 runs: from 10 s (36 atoms, 4 k-points) to 25 s (48 atoms, 2×2×2 k-mesh) on 4 vCPUs (AMD EPYC), summing to 32 min.", "r²SCAN single point, 20 runs: from 7 s (60 atoms, 6 k-points) to 16 s (60 atoms, 12 k-points) on 16 vCPUs (AMD EPYC), summing to 3.4 min.", "r²SCAN DFPT permittivity and Born charges with their ground state (12 atoms, 5×5×5 k-mesh, further k-points of its own for the field's response): 17 s on 16 vCPUs (AMD EPYC).", "phono3py and FourPhonon, phonon Boltzmann transport with three-phonon scattering and randomly sampled four-phonon processes, after a fit of force constants to given forces (12 atoms, 810 three-phonon q-points): 3.0 min on 16 vCPUs (AMD EPYC).", "Together these used 3.9 vCPU-hours."]}}